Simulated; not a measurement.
{"title": "Selective deposition: MoO₂Cl₂ [dichlorodioxomolybdenum] on a layer of the inhibitor Si(nPr)(OMe)₃ [trimethoxy(propyl)silane] on bare C54-TiSi₂(001)", "layer": {"each_molecule_binds_by": "Si(nPr)(OMe)₃ → SiC₅H₁₃O₂* + CH₃O*", "molecules_in_the_full_cell": 2, "molecules_per_nm2": 1.3, "note": "The layer is taken as given here, whether or not it would form and last at a process's temperature."}, "notation": "A star marks what is bound to the surface, and an inhibitor's group is written as its formula in square brackets.", "series": [{"series": "Selective deposition: MoO₂Cl₂ [dichlorodioxomolybdenum] on a layer of Si(nPr)(OMe)₃ [trimethoxy(propyl)silane] on each surface", "what_changes": "the surface"}, {"series": "Selective deposition: each precursor on a layer of Si(nPr)(OMe)₃ [trimethoxy(propyl)silane] on bare C54-TiSi₂(001)", "what_changes": "the precursor"}, {"series": "Selective deposition: MoO₂Cl₂ [dichlorodioxomolybdenum] on a layer of each inhibitor on bare C54-TiSi₂(001)", "what_changes": "the inhibitor"}], "method": {"slab": "The slab was cut from the bulk crystal, with 4 atomic layers. The lowest 2 are held at the bulk's places. Learned potentials proposed the layer's packing. For this record DFT relaxed all but the 48 held atoms of the slab's 148 (Ti₃₂Si₆₆C₁₂H₃₂O₆), in a periodic cell of 12.55 by 12.62 Å at 98° (1.57 nm²) that is 25 Å high. Those atoms and that height are the full layer's.", "dft": "Plane-wave PAW DFT, with a cutoff of 540 eV (around which the plane waves fade out), a 2×2 mesh of k-points shifted from Γ by 0.5 and 0.5 of a step, Gaussian smearing of 0.2 eV and a dipole correction. Each gas is one molecule in a box, at the same cutoff. Structures were converged on r²SCAN+rVV10's own forces, to 0.05 eV/Å, or at worst 0.1, unless a doubt says otherwise, by our optimiser, in which a learned potential only chooses the next point. Each energy is then a single point with a search for lower electronic states, magnetic ones included. The values in optB88-vdW and rev-vdW-DF2 are such single points on r²SCAN+rVV10's structures, and not those methods' own minima or saddles.", "search": "The structures were proposed by the potential PET-MAD (PET-MAD-S 1.6, learned from r²SCAN without spin), with D3(BJ) added. For binding, the whole precursor was dropped on the layer from up to 32 starts, and the lowest were briefly annealed with the layer. A reaction's own start counts as bound too, unless the potential's way in to it has a hump that would hinder it. A lower start behind such a hump is noted, or listed as a reaction if it binds by over 1.8 eV. Each search's energies count from the lowest, in DFT, of a few forms of the layer alone, among them any lower one that it had itself made. These reactions were searched, unless a note says otherwise: the sort that is fastest on the clean face and up to two others, at the roomiest places that the layer leaves, and the likeliest of a few sorts of attack on the inhibitor. For each, the precursor was lowered into the layer from up to 32 starts, held with its bonds half made, and annealed. The lowest structures were climbed to saddles, or scanned along those bonds. Where the top was low, the precursor was also drawn back out by stages, to look for a higher point on its way in. DFT then converged the best path's top and its products, but didn't follow the path between them. A saddle has a negative curvature in DFT along the reacting bonds, and may have soft unstable motions besides. Where none was reached, the top is a structure that springs held, without the springs' energy, which can lie above or below the true saddle. Where the way in has a top too, the values are for the one whose free energy at 500 K is estimated to be higher, and each rate takes whichever is higher by its own method and temperature. A second learned potential also annealed some of the best structures, and its structure is used where DFT found that clearly lower. A lower pose or path, or another reaction altogether, may exist.", "states": "All of these are r²SCAN+rVV10's, unless a key names another method. An atom's number is its place in the cell, and a bonded neighbour is any atom within about 1.3 times the sum of the covalent radii, which at a saddle can be a mere contact. Energies count from the surface before the step, with any arriving gas far away. Bader's charges are left out where their basins were doubtful, and on a slab with covalent bonds between like atoms, where their signs can mislead. Löwdin's are on another scale, and are too positive by the electrons that their orbitals miss, as their mean shows. The dipole is the whole cell's, and is positive where its positive end is on top. The room above a site is the mean distance to the inhibitors' nearest heavy atom from points 1.5, 3 and 4.5 Å above it, each counted up to 6 Å. Positions are those of the precursor and the atoms that hold it, with the vacuum along +z.", "rates": "Rates are by transition-state theory, from each named method's energies on r²SCAN+rVV10's structures, with a value for each temperature. The spread is the range of the methods' logarithms. rev-vdW-DF2 and optB88-vdW are close kin, so their agreement shows little. Gases are ideal, with their translation, rigid rotation, symmetry number and spin. Vibrations from the clean face are r²SCAN+rVV10's harmonic ones for the same sort of state without the inhibitor, so they leave out any entropy that crowding takes. Estimated vibrations come from a rule of ours, which turns a gas's rigid motions into soft vibrations and is fitted to calculated ones, so their prefactors are only typical ones. On 919 calculated states, most of them outside that fit, it misses the free energy's thermal part by 12% on average (about 13-fold in a rate at 280 °C), and by far more with bulky ligands, so it's shifted to match a like calculated state where there is one. Every site is taken to cover 0.2 nm², to match the calculated one, to ignore its neighbours and to trap each molecule that strikes it while it's empty. Desorption follows from that by detailed balance. “At once” marks a constant over kT/h, about 10¹³ s⁻¹, where this theory fails and no spread is given. A reaction's rate is how fast an unreacted site is converted for good, if that were its only reaction. A product can fall back until its by-product leaves, or until a further step uses it up, which is assumed to take a second. Only the time that a site spends unreacted is counted, so a rate can exceed that step's. A reaction with no barrier, whose product lies below the bound molecule, is taken straight from the gas, with no wait as that molecule, so its rate is an upper limit. The rate includes the wait for a molecule, so it can't exceed the collisions, and methods that all reach that limit may still differ on the barrier. Tunnelling, other conformers and a weakly bound molecule's free gliding are left out, so the spread isn't the whole error. These are single steps on an ideal face, and not rates of growth."}, "known_errors": ["This method's transition states missed our check against measurements: r²SCAN+rVV10 put 18 of 19, mostly of small molecules on silicon and metals, lower against the gas than experiments do, and was off by 0.38 eV on average (76% of their mean size, or 3.7 decades in a rate at 250 °C), and rev-vdW-DF2 by 0.30 eV (59%). A second check judged r²SCAN+rVV10's mean errors by pass marks that we fixed beforehand. Its measurements are mostly of small molecules, and its desorptions mostly of weakly bound ones, near 200 K. The 55 free-energy barriers to desorption from metals were 22% off, mostly too high, which passes, but is no better than guessing one value for all (rev-vdW-DF2 was 30% off, mostly too low, and misses). Without Au and Ag r²SCAN+rVV10's error is 32%, which would miss. The 31 on bare oxides and graphite were 18% off, which passes (rev-vdW-DF2 was 29% off, and misses). The 20 prefactors of desorption were 1.5 decades off, mostly too high, which only just passes, but is no better than guessing one value for all. The 16 free-energy barriers to a first reaction on metals were 26% off, mostly too low, which misses (rev-vdW-DF2 was 26% off, mostly too low, and misses). The 14 free-energy barriers to a layer's decomposition on metals were 51% off, mostly too high, which misses, and is no better than guessing one value for all (rev-vdW-DF2 was 50% off, and misses). The worst was four times too high, in a perfect layer that left its fragments no free site, and 3 more layers gave no value. The 10 chances that a precursor reacts at a collision were 4.2 decades off, too high in 8, which misses, and is no better than guessing one value for all (rev-vdW-DF2 was 4.0 decades off, too high in 8, and misses). About half of those references are our estimates from the dose that saturates a face, whereas the calculation is for its best site. The 12 chances that H₂ or CH₄ reacts at a collision with a metal were 1.6 decades off, too high in 12, which passes (rev-vdW-DF2 was 1.0 decades off, too high in 10, and passes). The 43 full layers' densities were 27% off, which misses. On metals the outcome was right for 42 of 43 molecules that react on heating, and 18 of 27 that leave whole, which misses. Another 5 of its slowest cases hadn't ended. No rate was checked for a precursor of Mo, Ru or Hf, on a native oxide, or for any precursor on a layer.", "The layer is one packing in a small periodic cell, on an ideal slab, and a missing molecule repeats in every cell. A real layer has a range of gaps, and boundaries and dirt, and can spread aside to make room. A co-reactant can also change it, as by hydrolysing a silane's remaining ligands. So these numbers don't say whether a real film grows. No barrier in a layer has been checked against a measurement.", "Forty cases on layers were searched again, from another seed and with twice the effort. In r²SCAN+rVV10, 76 bound states moved by 0.06 eV on average (5% of the binding), and three were lower by 0.2 to 0.9 eV. 126 reactions' tops moved by 0.15 eV (13% of their mean distance from the gas's level): 12 were lower by 0.2 to 1.3 eV, and 14 higher by 0.2 to 1.0. So the fastest rate at 250 °C moved over a hundredfold on 17 of 75 faces. Both searches share their potentials and their rules for sites, and can miss the same path.", "Outside the rates, energies are electronic ones, extrapolated to no smearing, with no zero-point, thermal or entropy terms and no spin–orbit coupling. They hold for this slab and coverage, and the slab's size wasn't varied for this case.", "These are calculated steps on ideal slabs, and no forecast of whether or where a film grows, even where the methods agree. A rule that we built on such steps called 22 of 50 published cases of selective deposition rightly (44%), where always saying “no selectivity” gets 25.", "The TiSi₂(001) slab isn't in its lowest form. The values here count from the slab as it was prepared, unless they say otherwise. We didn't test whether a state has taken a lower form."], "on_the_full_layer": {"the_layer_alone": {"room_above_the_roomiest_site_Å": 3.2, "loewdin_charges_e": {"mean of all atoms": 0.06}, "work_function_eV": 2.71, "dipole_e_Å": 1.0}, "binding": {"value": {"quantity": "adsorption energy of the whole precursor, which is negative where it binds", "eV": {"r²SCAN+rVV10": -4.86, "optB88-vdW": -4.5, "rev-vdW-DF2": -4.36}, "agreement": "The slab's 3 methods with dispersion agree on the sign, and span 0.50 eV, or 10% of r²SCAN+rVV10's value."}, "held_by": "bonding of its Mo to the face's Si, bonding of its O to the face's Ti, bonding of its O to the face's Si and bonding of its Mo to an inhibitor's O", "shortest_distances_Å": {"its O to the face's Si": 1.75, "its O to the face's Ti": 1.84, "its Mo to the face's Si": 2.37}, "height_of_its_Mo_above_the_undisturbed_layer's_highest_heavy_atom_Å": -2.1, "changes_among_the_surface's_own_bonds": "Si88–Si90 formed"}, "reactions": [{"sort": "scission of its Mo–Cl bond", "equation": "MoO₂Cl₂ → MoO₂Cl* + Cl*", "outcome": "Its products didn't keep their bonds as DFT relaxed them."}], "not_searched": ["No further reaction was searched, since in the learned potential the precursor reacts freely with the face itself."], "note_on_the_rates": "The bound precursor hardly leaves at these temperatures, so its metal is taken up however slowly it then reacts.", "rates": {"celsius": [250, 400, 550], "gas_pressure_Pa": 10, "log10_collisions_with_a_site_per_second": [4.2, 4.2, 4.1], "the_whole_molecule": {"vibrations": "estimated", "entropy_of_adsorption_J_per_mol_K_at_400_C_and_1_bar": -216, "desorption": {"log10_prefactor_per_second_at_400_C": 19.2, "arrhenius_activation_energy_eV_at_400_C": {"r²SCAN+rVV10": 4.79, "rev-vdW-DF2": 4.29, "optB88-vdW": 4.43}, "log10_rate_constant_per_second": {"r²SCAN+rVV10": [-27.0, -16.7, -10.1], "rev-vdW-DF2": [-22.1, -12.9, -7.0], "optB88-vdW": [-23.5, -13.9, -7.9], "spread": [4.9, 3.8, 3.1]}}, "log10_share_of_sites_taken_if_it_did_not_react": {"r²SCAN+rVV10": [0.0, 0.0, 0.0], "rev-vdW-DF2": [0.0, 0.0, 0.0], "optB88-vdW": [0.0, 0.0, 0.0], "spread": [0.0, 0.0, 0.0]}}}, "notes_on_the_results": {"doubts": ["No reaction with lasting products was found, which doesn't show that there is none."]}}, "on_the_layer_with_one_molecule_missing": {"the_layer_alone": {"room_above_the_roomiest_site_Å": 5.7, "work_function_eV": 2.89, "dipole_e_Å": 0.86}, "binding": {"value": {"quantity": "adsorption energy of the whole precursor, which is negative where it binds", "eV": {"r²SCAN+rVV10": -5.08, "optB88-vdW": -4.73, "rev-vdW-DF2": -4.62}, "agreement": "The slab's 3 methods with dispersion agree on the sign, and span 0.46 eV, or 9% of r²SCAN+rVV10's value."}, "held_by": "bonding of its Mo to the face's Si, bonding of its O to the face's Ti, bonding of its O to the face's Si and bonding of its Cl to the face's Ti", "shortest_distances_Å": {"its O to the face's Si": 1.78, "its O to the face's Ti": 1.88, "its Mo to the face's Si": 2.36}, "height_of_its_Mo_above_the_undisturbed_layer's_highest_heavy_atom_Å": -1.8, "bader_charge_of_the_bound_molecule_e": -2.31}, "reactions": [{"sort": "scission of its Mo–Cl bond", "equation": "MoO₂Cl₂ → MoO₂Cl* + Cl*, where the product has changes beyond this equation (1 more Cl parted from the Mo)", "outcome": "No barrier to the change of bonds was calculated, since in the learned potential this path's top lay over 0.4 eV under the gas, and the precursor didn't stay whole at its start.", "doubts": ["Some of these results are doubtful; see the notes after them."], "values": [{"quantity": "reaction energy with all the products on the surface, from the layer and the gas apart", "eV": {"r²SCAN+rVV10": -6.21, "optB88-vdW": -6.0, "rev-vdW-DF2": -5.83}, "agreement": "The slab's 3 methods with dispersion agree on the sign, and span 0.38 eV, or 6% of r²SCAN+rVV10's value."}], "states": [{"state": "the products on the surface", "energy_eV": -6.21, "lengths_Å": {"Mo123–Cl127": 4.55, "Mo123–Si87": 2.35, "Cl127–Si87": 3.84}, "height_of_its_Mo_above_the_undisturbed_layer's_highest_heavy_atom_Å": -2.0, "other_changes_among_the_surface's_own_bonds": "Si84–Si96 parted", "bonded_neighbours_Å": {"Si87": "Mo123 2.35, Si61 2.51, Si91 2.57, Si92 2.84, Ti55 2.55, Ti76 2.67, Ti77 2.73, Ti79 2.91", "Mo123": "O124 1.90, O125 1.90, Si87 2.35, Si93 2.35", "Cl127": "Ti76 2.30"}, "bader_charges_e": {"Si87": -0.3, "Mo123": 0.81, "Cl127": -0.68}, "work_function_eV": 3.75, "dipole_e_Å": 0.1}], "positions_Å": {"the products on the surface": "Ti73 0.46 2.36 12.56; Ti76 5.95 8.64 12.57; Ti77 4.90 3.94 12.66; Ti79 1.39 7.03 12.68; Si87 4.25 6.58 12.41; Si93 2.09 4.47 12.37; Mo123 3.16 5.50 14.19; O124 1.78 6.77 14.50; O125 4.53 4.20 14.47; Cl126 0.81 2.29 14.85; Cl127 6.24 8.79 14.85"}, "notes_on_the_results": {"doubts": ["The search moved inhibitors by up to 1.9 Å across the face, and the energies include that. No barrier to those moves was calculated, so the layer may block more than this shows.", "Bonds that the equation doesn't show have changed in the products on the surface (Mo123–Cl126 parted), and its energy includes that."]}}, {"sort": "the reaction of a pose as DFT relaxed it", "equation": "MoO₂Cl₂ → its products* (Mo–Cl parted)", "outcome": "A pose that the learned potential had reached from the gas, with springs keeping the precursor whole, reacted as DFT relaxed it. No barrier before that pose was searched for.", "values": [{"quantity": "reaction energy with all the products on the surface, from the layer and the gas apart", "eV": {"r²SCAN+rVV10": -5.56, "optB88-vdW": -5.35, "rev-vdW-DF2": -5.23}, "agreement": "The slab's 3 methods with dispersion agree on the sign, and span 0.33 eV, or 6% of r²SCAN+rVV10's value."}], "states": [{"state": "the products on the surface", "energy_eV": -5.56, "height_of_its_Mo_above_the_undisturbed_layer's_highest_heavy_atom_Å": -1.7, "bonded_neighbours_Å": {"Mo123": "O124 1.72, O125 1.91, Si91 2.38, Si87 2.79, Cl127 2.44"}, "bader_charges_e": {"Mo123": 1.4}, "work_function_eV": 3.57, "dipole_e_Å": 0.24}]}], "not_searched": ["No further reaction was searched, since in the learned potential the precursor reacts freely with the face itself."], "note_on_the_rates": "The bound precursor hardly leaves at these temperatures, so its metal is taken up however slowly it then reacts.", "rates": {"celsius": [250, 400, 550], "gas_pressure_Pa": 10, "log10_collisions_with_a_site_per_second": [4.2, 4.2, 4.1], "the_whole_molecule": {"vibrations": "estimated", "entropy_of_adsorption_J_per_mol_K_at_400_C_and_1_bar": -191, "desorption": {"log10_prefactor_per_second_at_400_C": 17.9, "arrhenius_activation_energy_eV_at_400_C": {"r²SCAN+rVV10": 4.95, "rev-vdW-DF2": 4.5, "optB88-vdW": 4.6}, "log10_rate_constant_per_second": {"r²SCAN+rVV10": [-29.9, -19.2, -12.4], "rev-vdW-DF2": [-25.5, -15.8, -9.7], "optB88-vdW": [-26.5, -16.6, -10.3], "spread": [4.4, 3.4, 2.7]}}, "log10_share_of_sites_taken_if_it_did_not_react": {"r²SCAN+rVV10": [0.0, 0.0, 0.0], "rev-vdW-DF2": [0.0, 0.0, 0.0], "optB88-vdW": [0.0, 0.0, 0.0], "spread": [0.0, 0.0, 0.0]}}, "reactions": [{"equation": "MoO₂Cl₂ → MoO₂Cl* + Cl*, where the product has changes beyond this equation (1 more Cl parted from the Mo)", "note": "No barrier was found on the path to its product, so its rate is an upper limit.", "vibrations": "from the clean face and estimated", "log10_chance_that_a_colliding_molecule_reacts_before_it_leaves": {"r²SCAN+rVV10": [0.0, 0.0, 0.0], "rev-vdW-DF2": [0.0, 0.0, 0.0], "optB88-vdW": [0.0, 0.0, 0.0], "spread": [0.0, 0.0, 0.0]}, "log10_rate_per_site_per_second_if_it_were_the_only_reaction": {"r²SCAN+rVV10": [4.2, 4.2, 4.1], "rev-vdW-DF2": [4.2, 4.2, 4.1], "optB88-vdW": [4.2, 4.2, 4.1], "spread": [0.0, 0.0, 0.0]}}, {"equation": "MoO₂Cl₂ → its products* (Mo–Cl parted)", "note": "No barrier was found on the path to its product, so its rate is an upper limit.", "vibrations": "estimated", "log10_rate_per_site_per_second_if_it_were_the_only_reaction": {"r²SCAN+rVV10": [4.2, 4.2, 4.1], "rev-vdW-DF2": [4.2, 4.2, 4.1], "optB88-vdW": [4.2, 4.2, 4.1], "spread": [0.0, 0.0, 0.0]}}]}}, "notes_on_the_results": {"doubts": ["This four-layer slab takes a slight (2×1) distortion, which is calculated and not a measured one."]}, "run_times": ["annealing of the layer with the learned potential PET-MAD and D3(BJ), 2 runs (122 to 148 atoms): 403 to 421 s each on 16 vCPUs (AMD EPYC).", "search for the precursor's poses on the layer with the learned potential PET-MAD and D3(BJ), 2 runs (127 to 153 atoms): 666 to 913 s each on 16 vCPUs (AMD EPYC, Intel Xeon).", "search for the precursor's reaction in the layer with the learned potential PET-MAD and D3(BJ), 2 runs (127 to 153 atoms): 1,802 to 2,777 s each on 16 vCPUs (AMD EPYC).", "r²SCAN+rVV10 relaxation of a molecule in the DFT code, with the learned potential PET-MAD choosing the steps (5 atoms): 22 s on 8 vCPUs (AMD EPYC).", "r²SCAN+rVV10 single point of a molecule in the DFT code, with a search for lower electronic states (5 atoms): 33 s on 8 vCPUs (AMD EPYC).", "r²SCAN+rVV10 relaxation, with the learned potential PET-MAD choosing the steps, 9 runs (122 to 153 atoms): 62 to 1,135 s each on 16 vCPUs (AMD EPYC, Intel Xeon).", "anneals by molecular dynamics, and relaxations with a learned potential, and not DFT, 2 runs (127 to 153 atoms): 162 to 174 s each on one shared H100.", "r²SCAN+rVV10 single point, with a search for lower electronic states, 6 runs (122 to 153 atoms): 698 to 1,373 s each on 16 vCPUs (AMD EPYC, Intel Xeon).", "rev-vdW-DF2 single point, with a search for lower electronic states, 6 runs (122 to 153 atoms): 357 to 712 s each on 16 vCPUs (Intel Xeon).", "optB88-vdW single point, with a search for lower electronic states, 6 runs (122 to 153 atoms): 316 to 983 s each on 16 vCPUs (AMD EPYC, Intel Xeon).", "rev-vdW-DF2 single point of a molecule in the DFT code, with a search for lower electronic states (5 atoms): 16 s on 8 vCPUs (AMD EPYC).", "optB88-vdW single point of a molecule in the DFT code, with a search for lower electronic states (5 atoms): 15 s on 8 vCPUs (AMD EPYC)."]}